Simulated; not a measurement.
{"formula": "TaWSi", "space_group": "Pnma", "property": "relaxed structure and formation energy", "method": {"name": "r²SCAN", "program": "dft", "known_error": "On alloys and other crystals with few anions or none in our tests, it missed measured formation enthalpies by 0.05 eV per atom and volumes by 1.5% on average. Its competing phases and elements may have used any of our builds. Put on one zero, their energies agreed within 0.13 meV per atom in nine of ten, but about one magnetic run in fifty ended in another state."}, "notes": ["A learned potential took the relaxation's first steps, and DFT finished it. No distortion of lower symmetry was looked for, except any that an order of spins or orbitals brings, so the crystal may be unstable against one.", "The values with spin–orbit coupling rest on a further run, with no atom moved. All the others leave it out.", "The hull is built from a list of measured and predicted phases of these elements, in the same method. Most of those were relaxed by a learned potential and then loosely by DFT, which in a few left the potential's cell as it was.", "In our tests the cohesive energies of 22 transition metals missed by 0.4 eV per atom on average, and a compound carries its elements' errors in proportion.", "The states at the Fermi level are averaged over about 0.1 eV.", "The formation energy is relative to bcc Ta, bcc W and diamond Si."], "values": {"formation_energy_eV_per_atom": -0.386, "energy_above_hull_meV_per_atom": 62, "cohesive_energy_eV_per_atom": 7.25, "band_gap_eV": 0.0, "states_at_fermi_level_per_eV_per_atom": 0.53, "unenhanced_sommerfeld_coefficient_mJ_per_K2_per_mol_of_atoms": 1.26, "density_g_per_cm3": 14.13, "volume_Å3_per_atom": 15.39, "magnetic_order": "none", "formation_energy_with_spin_orbit_eV_per_atom": -0.383, "band_gap_with_spin_orbit_eV": 0.0, "states_at_fermi_level_with_spin_orbit_per_eV_per_atom": 0.52, "dimensions_of_bonding": 3, "is_polar": false, "nearest_neighbours_Å": {"W–Si": 2.47, "Ta–Si": 2.62}, "neighbours": {"Ta": "5 Si (2 at 2.62, 2 at 2.70 and 1 at 2.86 Å), 6 W at 2.88 to 3.29 Å and 4 Ta (2 at 3.15 and 2 at 3.40 Å)", "W": "4 Si (2 at 2.47, 1 at 2.50 and 1 at 2.67 Å), 4 W (2 at 2.73 and 2 at 3.40 Å) and 6 Ta at 2.88 to 3.29 Å", "Si": "4 W (2 at 2.47, 1 at 2.50 and 1 at 2.67 Å) and 5 Ta (2 at 2.62, 2 at 2.70 and 1 at 2.86 Å)"}, "shortest_distances_of_other_pairs_Å": {"Si–Si": 3.4}, "lowest_mixture_of_other_formulas": [{"formula": "Ta5Si3", "space_group": "I4/mcm", "share_of_atoms": 0.533, "formation_energy_eV_per_atom": -0.669, "structure_is_from": "the Materials Project"}, {"formula": "W2Si", "space_group": "Fddd", "share_of_atoms": 0.4, "formation_energy_eV_per_atom": -0.158, "structure_is_from": "OQMD"}, {"formula": "W", "share_of_atoms": 0.067}], "energy_above_that_mixture_meV_per_atom": 34}, "structure": {"cell": {"a": 6.755, "b": 3.398, "c": 8.045}, "sites": [["Ta", "4c", 0.0378, 0.25, 0.162], ["W", "4c", 0.1401, 0.25, 0.5618], ["Si", "4c", 0.2565, 0.25, 0.8572]], "relaxed_in": "r²SCAN", "before_relaxation": {"source": "a calculated one from the Alexandria database", "space_group": "Pnma", "cell": {"a": 6.802, "b": 3.405, "c": 8.099}, "sites": [["Ta", "4c", 0.0361, 0.25, 0.1616], ["W", "4c", 0.1405, 0.25, 0.5622], ["Si", "4c", 0.2579, 0.25, 0.8566]]}}, "notes_on_the_results": {"notes": ["The crystal lies 62 meV per atom above another structure of this formula, one from our own calculations in space group P-62m. That structure has a formation energy of −0.449 eV per atom and 15.3 Å³ per atom, and is listed with 9 atoms in its primitive cell. On its own mesh of k-points, that structure's gap is zero in r²SCAN.", "The relaxed crystal is itself among the listed phases, one from Alexandria.", "No lower state came from starting with parallel or opposed spins."]}, "run_times": {"relaxation_and_ground_state": ["The learned potential PET-MAD, first guess at the structure, which DFT may not use (12 atoms): 13 s on 4 vCPUs (Intel Xeon).", "r²SCAN single point, 13 runs: from 7 s (12 atoms, 60 k-points, spin-polarised) to 2.0 min (24 atoms, 120 k-points, spin-polarised, light settings) on 4 vCPUs, summing to 5.6 min.", "r²SCAN relaxation (12 atoms, 192 k-points, 6 steps): 33 s on 4 vCPUs (Intel Xeon 6975P-C).", "r²SCAN relaxation (12 atoms, 480 k-points, 6 steps): 4 s on one H100 GPU.", "r²SCAN single point with band energies (12 atoms, 240 k-points, bands at 226 k-points): 37 s on 4 vCPUs (Intel Xeon 6975P-C).", "r²SCAN single point with density of states (12 atoms, 108 k-points, 864-point k-mesh for the density of states): 41 s on 4 vCPUs (Intel Xeon Platinum 8259CL).", "r²SCAN+SOC single point with density of states (12 atoms, 108 k-points, 864-point k-mesh for the density of states): 52 s on 4 vCPUs (AMD EPYC 9R45).", "Together these used 34 vCPU-minutes and 4 s of an H100."]}}